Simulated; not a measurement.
{"formula": "Yb(H2PO2)3", "space_group": "C2/m", "property": "band gap", "method": {"name": "HSE06, without phonons or spin–orbit coupling", "program": "dft", "known_error": "We have no test on such magnets, and in our tests on 44 magnetic insulators of 3d metals HSE06 missed the measured gap by 0.7 eV on average."}, "notes": ["Spin–orbit coupling, which is left out, splits a partly filled f shell, and may change this gap markedly.", "Coordinates of k are in the reciprocal axes of the conventional cell.", "The remaining notes are on the crystal's structure and ground state.", "r²SCAN binds trivalent Yb too weakly, by about 0.6 eV for each Yb atom beyond its usual error, and divalent YbCl₂ by 0.4, in our tests against measurement. It also puts Yb's filled 4f levels too high, which narrows the gap of a compound of divalent Yb or closes it.", "r²SCAN+rVV10 can choose the wrong magnetic order, or give one to a crystal that really has none."], "caution": "The crystal's structure or ground state is in some doubt; see the notes after the results.", "structure": {"cell": {"a": 13.628, "b": 5.692, "c": 11.807, "beta": 121.99}, "sites": [["Yb", "2a", 0, 0, 0], ["Yb", "2c", 0, 0, 0.5], ["H", "4i", 0.2021, 0, 0.3856], ["H", "4i", 0.2839, 0, 0.2639], ["H", "4i", 0.3297, 0, 0.648], ["H", "4i", 0.4771, 0, 0.2222], ["H", "8j", 0.237, 0.1954, 0.8724], ["P", "4i", 0.1672, 0, 0.8545], ["P", "4i", 0.3098, 0, 0.3963], ["P", "4i", 0.4212, 0, 0.7821], ["O", "4i", 0.0622, 0, 0.7139], ["O", "4i", 0.1434, 0, 0.9662], ["O", "8j", 0.0847, 0.2745, 0.154], ["O", "8j", 0.1281, 0.2735, 0.5369]], "relaxed_in": "r²SCAN+rVV10", "starting_structure": "a measured one from the Crystallography Open Database"}, "values": {"band_gap_eV": 4.82, "gap_type": "direct", "valence_top_at": "zone-boundary point k = (1, 0, 0)", "conduction_bottom_at": "zone-boundary point k = (1, 0, 0)", "least_direct_gap_eV": 4.82, "band_gap_with_spin_orbit_eV": null}, "ground_state": {"method": "r²SCAN+rVV10", "program": "dft", "energy_above_hull_meV_per_atom": 62, "band_gap_eV": 1.0, "band_gap_with_spin_orbit_eV": 0.72, "magnetic_order": "ferromagnetic", "kind_of_order_is_decided_in_this_method": false}, "notes_on_the_results": {"notes": ["Both edges belong to the minority spin.", "The conduction bands are as low at Γ, to within 0.01 eV.", "HSE06 with spin–orbit coupling isn't set up here for magnets. The change that the coupling makes in r²SCAN+rVV10 would leave a gap of 4.54 eV, but what it does to this partly filled shell there needn't hold in HSE06.", "The remaining notes are on the crystal's structure and ground state.", "Its volume ends 5% smaller than in the measured structure from which it began. The calculation leaves out thermal and zero-point expansion.", "The magnetic order is undecided, since the lowest states are too close to rank with confidence."]}, "run_times": {"this_property": ["HSE06 single point with band energies (32 atoms, 24 k-points, bands at 3 k-points, spin-polarised): 8.2 min on 16 vCPUs (AMD EPYC)."]}}